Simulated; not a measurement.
{"formula": "Ti7MoN8", "space_group": "Fm-3m", "property": "surface energy and work function", "of": {"face": "(1 1 0)", "termination": "half a plane of Ti4N4, with Ti3MoN4 at 1.48 Å beneath it as cut"}, "method": {"name": "r²SCAN on a slab", "program": "dft", "known_error": "In our r²SCAN tests, work functions were 0.2 eV too low on average and up to 0.7 (37 faces of 16 crystals), and five elements' mean surface energies within 21% of measurement; compounds' are untested."}, "notes": ["The surface stress is rough: in our test on one face of a metal, it went from 0.8 to 1.9 N/m with the mesh and the thickness.", "The cut leaves half of one plane on each side, and a face that ends in a whole plane can have very different values.", "The cut breaks 43.2 Ti–Ti (3.00 Å), 31.4 Ti–N (2.12 Å), 11.8 Ti–Mo (3.00 Å) and 7.9 Mo–N (2.16 Å) bonds per nm², for the two new faces together.", "The slab is bare and stoichiometric. A learned potential (PET-OMat) chose its cut and starting positions, from which r²SCAN relaxed it. A reconstruction may have been missed, and no other thickness was tried."], "structure": {"cell": {"a": 8.484}, "sites": [["Ti", "4a", 0, 0, 0], ["Ti", "24d", 0, 0.25, 0.25], ["Mo", "4b", 0.5, 0.5, 0.5], ["N", "8c", 0.25, 0.25, 0.25], ["N", "24e", 0.2448, 0, 0]], "relaxed_in": "r²SCAN", "starting_structure": "an ordered model of a disordered alloy, made by putting other elements into a structure from the Materials Project or the Crystallography Open Database and relaxing it with the learned potential PET-OMat", "slab": {"atoms": 64, "thickness_A": 12.0, "surface_cell": {"a": 6.0, "b": 8.48, "gamma": 90.0}}}, "values": {"surface_energy_J_per_m2": 2.71, "work_function_eV": 3.6, "tensile_surface_stress_averaged_over_directions_N_per_m": 1.1, "outer_atoms_move_out_from_slab_middle_A": {"N": -0.09, "Ti": -0.24}}, "ground_state": {"method": "r²SCAN", "program": "dft", "energy_above_hull_meV_per_atom": 29, "magnetic_order": "none"}, "notes_on_the_results": {"notes": ["Another cut of this face gives 2.79 J/m², as the mean of its two sides."]}, "run_times": {"this_property": ["The learned potential PET-OMat, first guess at the structure, which DFT may not use (16 atoms): 12 s on 4 vCPUs (AMD EPYC).", "The learned potential PET-OMat, screening and relaxations of candidate slabs, 4 runs: from 45 s (at most 112 atoms, 1 face) to 96 s (at most 200 atoms, 1 face) on 16 vCPUs, summing to 4.6 min.", "r²SCAN relaxation in a fixed cell, 4 runs (cell with vacuum): from 27 s (48 atoms, 49 k-points, 6 steps) to 1.7 min (48 atoms, 49 k-points, 8 steps) on 16 vCPUs (AMD EPYC), summing to 4.4 min.", "r²SCAN single point, 5 runs: from 24 s (16 atoms, 1,600 k-points) to 93 s (48 atoms, 100 k-points, cell with vacuum) on 16 vCPUs (AMD EPYC), summing to 4.4 min.", "r²SCAN single point, 2 runs (16 atoms): 2.1 min (1,400 k-points) and 2.5 min (1,540 k-points) on 4 vCPUs.", "Together these used 3.9 vCPU-hours.", "These runs were for 4 cuts of its faces together."]}}